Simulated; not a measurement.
{"formula": "Lu2O2S", "space_group": "P-3m1", "property": "effective masses", "method": {"name": "r²SCAN without spin–orbit coupling or phonons, as the bare bands' conductivity masses, averaged over each edge's carriers at 300 K", "program": "The DFT code and BoltzTraP2 26.3.1", "known_error": "In our tests against HSE06 with spin–orbit coupling, r²SCAN's mean masses were 8% off for the electrons of 12 semiconductors and 13% off for the holes of nine, which were mostly too light."}, "notes": ["A carrier's mass is the harmonic mean over directions.", "The distance to the next band is the least at one k-point, among the states within 0.1 eV of the edge.", "r²SCAN puts lutetium's filled 4f level too high, so it may form the valence top here or mix into it, where a real crystal's doesn't.", "The remaining notes are on the crystal's structure and ground state.", "The gap in r²SCAN is typically 20 to 30% too narrow, by our tests."], "caution": "Some of these results are doubtful; see the notes after them.", "structure": {"cell": {"a": 3.699, "c": 6.479}, "sites": [["Lu", "2d", "1/3", "2/3", 0.283], ["O", "2d", "1/3", "2/3", 0.6294], ["S", "1a", 0, 0, 0]], "relaxed_in": "r²SCAN", "starting_structure": "a calculated one from the Materials Project"}, "values": {"electron_mass_mₑ": 0.67, "electron_masses_by_direction_mₑ": {"in the ab plane": 0.62, "along c": 0.78}, "electron_density_of_states_mass_mₑ": 1.2, "effective_density_of_conduction_states_at_300_K_per_cm3": 3.1e+19, "conduction_bottom_at": "K", "distance_to_the_next_conduction_band_eV": 1.48, "hole_mass_mₑ": 0.98, "hole_masses_by_direction_mₑ": {"in the ab plane": 0.69, "along c": 7.3}, "hole_density_of_states_mass_mₑ": 2.9, "effective_density_of_valence_states_at_300_K_per_cm3": 1.3e+20, "valence_top_at": "A", "distance_to_the_next_valence_band_eV": 0.0}, "ground_state": {"method": "r²SCAN", "program": "dft", "energy_above_hull_meV_per_atom": 0, "magnetic_order": "none"}, "notes_on_the_results": {"notes": ["Two bands meet at the valence top.", "HSE06 puts the conduction bottom at Γ, so the electrons' masses may differ from these."]}, "run_times": {"this_property": ["r²SCAN single point with band energies, 5 runs (5 atoms, 144 k-points): from 8 s (bands at 94 k-points) to 14 s (bands at 320 k-points) on 4 vCPUs (AMD EPYC), summing to 50 s.", "BoltzTraP2, band interpolation and Boltzmann transport (5 atoms, 4 bands, 497 irreducible k-points): 13 s on 4 vCPUs (AMD EPYC).", "Together these used 4.2 vCPU-minutes."]}}